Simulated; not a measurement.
{"formula": "K2Pb5Cl12", "space_group": "C2/m", "property": "electric field gradients and quadrupole couplings", "method": {"name": "r²SCAN+rVV10", "program": "dft", "known_error": "In our tests on 74 crystals, 83 quadrupole couplings of various elements lay typically 10% from the measured ones, and within 25% four times in five, though small ones can be far off."}, "notes": ["The gradients are for atoms at rest. Vzz is the tensor's principal value of largest size. A coupling is the size of eQVzz/h, for the isotope's tabulated quadrupole moment Q (Stone, IAEA, INDC(NDS)-0833, 2021). A site's number counts its element's sites in the structure's order.", "Spin–orbit coupling is left out, which can move the gradients at and beside Pb. In our tests it moved some heavy elements' by next to nothing, and Bi's in Bi₂Se₃ by over half.", "We haven't compared a gradient at Pb1, Pb2 and Pb3 with measurement, so the known error doesn't cover it.", "The remaining notes are on the crystal's structure and ground state.", "Without spin–orbit coupling, the gap in r²SCAN+rVV10 of a halide of Tl or Pb is typically about 10% too narrow.", "With spin–orbit coupling a gap in r²SCAN+rVV10 is usually too narrow, so it needn't be nearer the real one than the gap without."], "caution": "Some of these results are doubtful; see the notes after them.", "structure": {"cell": {"a": 15.645, "b": 8.964, "c": 8.949, "beta": 114.76}, "sites": [["K", "4g", 0, 0.2323, 0], ["Pb", "2c", 0, 0, 0.5], ["Pb", "4i", 0.2867, 0, 0.0876], ["Pb", "4i", 0.2985, 0, 0.6008], ["Cl", "4i", 0.0924, 0, 0.8592], ["Cl", "4i", 0.4879, 0, 0.2114], ["Cl", "8j", 0.1311, 0.1966, 0.4468], ["Cl", "8j", 0.2076, 0.3082, 0.1439]], "relaxed_in": "r²SCAN+rVV10", "starting_structure": "a calculated one from the Alexandria database"}, "values": {"sites": {"K": {"Vzz_1e21_V_per_m2": -1.19, "asymmetry": 0.97, "isotope": "39K", "quadrupole_coupling_size_MHz": 1.73, "highest_NQR_line_MHz": 0.993}, "Pb1": {"Vzz_1e21_V_per_m2": -11.1, "asymmetry": 0.1}, "Pb2": {"Vzz_1e21_V_per_m2": 11.5, "asymmetry": 0.96}, "Pb3": {"Vzz_1e21_V_per_m2": 9.89, "asymmetry": 0.48}, "Cl1": {"Vzz_1e21_V_per_m2": 7.37, "asymmetry": 0.55, "Vzz_axis": "at 26° to its shortest bond (to Pb)", "isotope": "35Cl", "quadrupole_coupling_size_MHz": 14.6, "highest_NQR_line_MHz": 7.64}, "Cl2": {"Vzz_1e21_V_per_m2": 9.73, "asymmetry": 0.02, "Vzz_axis": "towards a neighbouring Pb", "isotope": "35Cl", "quadrupole_coupling_size_MHz": 19.2, "highest_NQR_line_MHz": 9.61}, "Cl3": {"Vzz_1e21_V_per_m2": -5.78, "asymmetry": 0.73, "Vzz_axis": "at 90° to its shortest bond (to Pb)", "isotope": "35Cl", "quadrupole_coupling_size_MHz": 11.4, "highest_NQR_line_MHz": 6.2}, "Cl4": {"Vzz_1e21_V_per_m2": -8.17, "asymmetry": 0.28, "Vzz_axis": "towards a neighbouring K", "isotope": "35Cl", "quadrupole_coupling_size_MHz": 16.1, "highest_NQR_line_MHz": 8.17}}}, "ground_state": {"method": "r²SCAN+rVV10", "program": "dft", "energy_above_hull_meV_per_atom": 92, "magnetic_order": "none"}, "notes_on_the_results": {"notes": ["By Löwdin's projections, Cl1's p orbital along the axis of Vzz holds 1.75 electrons, and the two across it 1.92 each on average; Cl2's p orbital along the axis of Vzz holds 1.73 electrons, and the two across it 1.94 each on average; Cl4's p orbital along the axis of Vzz holds 1.94 electrons, and the two across it 1.77 each on average. These counts move charge from anions to cations, so they compare only between sites with like neighbours, and to about 0.03 electron. In our tests such counts followed large changes of a gradient, but not always those of about 10%.", "Where the asymmetry is near 1, Vzz's sign and axis say little."]}, "run_times": {"this_property": ["r²SCAN+rVV10 single point with electric field gradients (19 atoms, 75 k-points): 16 s on 16 vCPUs (Intel Xeon).", "r²SCAN+rVV10 single point (19 atoms, 75 k-points): 19 s on 16 vCPUs (Intel Xeon).", "Together these used 9.3 vCPU-minutes."]}}